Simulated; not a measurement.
{"title": "Diffusion of Cd through CsCl-type RuSi, by Ru vacancies", "series": ["Cd in silicides, on a metal's site", "Guests in CsCl-type RuSi, on the Ru site"], "method": "Plane-wave PAW DFT in our DFT code, in a neutral periodic cell of the ideal crystal, of fixed size, at 0 K, with no zero-point energy or spin–orbit coupling. The learned potential PET-OMat-S 1.0 proposed starting structures, and gives none of the values. r²SCAN relaxed them with quicker settings: a 2×2×2 k-mesh, a smearing of 0.2 eV, coarser grids, larger cores for a host's late metals, and plane waves that fade out around 390 eV. r²SCAN's energies are single points at those structures, on a 6×6×6 mesh (interpolated from a coarser one) with that cutoff at 450 eV and a search for lower electronic and magnetic states, and are extrapolated from a smearing of 0.1 eV to none. PBEsol, RPBE and optB86b-vdW gave single points on the coarse mesh, with spin only where r²SCAN has moments and with those structures stretched to each one's own lattice, and take r²SCAN's correction for the mesh.", "search": "The potential found 8 forms and tried 62 paths between them. r²SCAN then made 8 relaxations, screened the saddles that could matter by single points, and made 13 climbing-image elastic bands, from bent starts. No saddle's vibrations were calculated. The search allows one vacancy, within 5.3 Å of the guest, and at most one host atom on a wrong site, so it leaves out clusters of vacancies. This is diffusion through the perfect lattice, while in a real film grain boundaries are often much faster.", "definitions": "The migration barrier is the highest saddle of the lowest path found on which the guest can travel without end, over the defect's lowest form. The pair has to travel as a whole, so the vacancy must also get round the guest, or leave it and come back. A binding energy is positive where the two attract. The activation energies are the highest saddle over the lone guest on its site, with and without the cost of making the vacancy, and hold at low temperature while few guests are paired. But where a vacancy costs less than the binding energy, most guests on these sites are paired in equilibrium, so the one with equilibrium vacancies counts from the pair, and equals the migration barrier. Clusters aren't allowed for. A guest that prefers another sort of site has to pay that difference too. A removed host atom goes to a reservoir at either of two limits. Each is where the host meets that pure element (hexagonal close-packed Ru; diamond-cubic Si) or, if that comes first, where the other element's vacancies cost nothing. Each method has its own limits, which are named as in r²SCAN. These are outer bounds, which ignore antisites, the host's other compounds and any that the guest would form. A relaxation volume is by how much the defect would swell a free crystal, and directions are on the conventional cell's three axes.", "known_errors": "Against measurements, the main method's activation energies with equilibrium vacancies, taken at a pure element's chemical potential or midway between the two and not at these records' narrower limits, were 51% off on average (2.25 eV, and at worst 101% too high, for Mo in MoSi₂) for 10 cases in TiC, ZrC, NbC, NiAl, MoSi₂, TiSi₂, CoSi₂ and TiN, and 9 were too high. That misses our mark for the values. The other functionals erred alike. The cell's size and the search's limits explain a part. The rest, which wasn't tested, is probably that real samples are off stoichiometry, and diffuse by clusters of defects or along boundaries. So diffusion in a real film may be many decades faster. The barrier wasn't checked apart from the other terms. In tests, a final mesh 1.6 times as dense moved 9 barriers by 0.01 eV on average (0.4% of their size, and 0.03 eV at most), and 21 vacancies' formation energies by 0.03 eV on average (1.4% of their size, and 0.13 eV at most). Cells of twice the size moved 14 barriers by 0.09 eV on average (3.0% of their size, and 0.39 eV at most), and 12 vacancies' formation energies by 0.07 eV on average (2.3% of their size, and 0.29 eV at most). VASP in our DFT code's place moved 7 barriers by 0.01 eV on average (0.3% of their size, and 0.02 eV at most), and 4 vacancies' formation energies by 0.01 eV on average (0.3% of their size, and 0.02 eV at most). The search can miss a lower path or form. Of 53 routes that a test searched again, twice as hard and with other potentials, 4 ended with a saddle or a resting form over 0.1 eV lower, and 2 with one that much higher, by up to 23% of the barrier. Binding energies are less sure in proportion. The denser mesh moved 7 of them by 0.03 eV on average (9% of their size, and 0.06 eV at most), and the larger cells moved 10 by 0.04 eV (10%, and 0.14 eV at most).", "doubts": ["Some of these results are doubtful; see the notes after them."], "host": {"name": "CsCl-type RuSi", "structure": "CsCl type", "space_group": "Pm-3m (221)", "r²SCAN lattice constants, Å": [2.914, 2.914, 2.914], "r²SCAN bulk modulus, GPa": 279, "supercell": "108 sites, at least 12.36 Å from their images", "formation energy, eV per atom": {"r²SCAN": -0.65, "PBEsol": -0.71, "RPBE": -0.6, "optB86b-vdW": -0.59}, "r²SCAN mean Bader charges, e": {"Ru": -0.78, "Si": 0.78}, "r²SCAN chemical potentials, in eV from the pure elements'": {"Si-rich": {"Ru": -1.3, "Si": 0.0}}}, "values": {"migration barrier, eV": {"r²SCAN": 3.64, "PBEsol": 3.63, "RPBE": 3.28, "optB86b-vdW": 3.41}, "vacancy's formation energy, eV": {"against pure Ru": {"r²SCAN": 1.98, "PBEsol": 2.03, "RPBE": 1.86, "optB86b-vdW": 1.89}, "Ru-rich (where Si vacancies cost nothing)": {"PBEsol": 1.52, "RPBE": 1.13, "optB86b-vdW": 1.31}, "Si-rich": {"r²SCAN": 0.68, "PBEsol": 0.6, "RPBE": 0.66, "optB86b-vdW": 0.71}}, "activation energy with equilibrium vacancies, eV": {"Ru-rich (where Si vacancies cost nothing)": {"r²SCAN": 4.22, "PBEsol": 4.85, "RPBE": 4.12, "optB86b-vdW": 4.43}, "Si-rich": {"r²SCAN": 3.95, "PBEsol": 3.93, "RPBE": 3.65, "optB86b-vdW": 3.83}}, "binding energy of the lowest pair, eV": {"r²SCAN": 0.37, "PBEsol": 0.3, "RPBE": 0.29, "optB86b-vdW": 0.29}, "activation energy at a fixed concentration of vacancies, eV": {"r²SCAN": 3.27, "PBEsol": 3.33, "RPBE": 2.99, "optB86b-vdW": 3.12}, "r²SCAN binding energy of a pair 5.05 Å apart, eV": 0.37, "the path's highest hop that moves the guest": {"in which": "an atom of Ru moves 2.78 Å, an atom of Si moves 2.72 Å and the guest moves 2.19 Å", "its top over the lowest pair, eV": {"r²SCAN": 3.64, "PBEsol": 3.76, "RPBE": 3.29, "optB86b-vdW": 3.45}}, "directions": "That barrier is for travel in all three dimensions."}, "rates": {"about": "Each is log₁₀ of a rate in s⁻¹, as ν exp(−E/kT) with that functional's energy. ν is 3.3 THz, the frequency in a sine-shaped well of the limiting hop's r²SCAN height, length and mass. That leaves out the entropy and the number of equivalent hops, which can add two or more decades, and an error of 0.1 eV is 0.75 decades at 400 °C.", "one pair's passages over the highest saddle": {"100 °C": {"r²SCAN": -36.6, "PBEsol": -36.5, "RPBE": -31.8, "optB86b-vdW": -33.5}, "400 °C": {"r²SCAN": -14.7, "PBEsol": -14.7, "RPBE": -12.0, "optB86b-vdW": -13.0}, "800 °C": {"r²SCAN": -4.5, "PBEsol": -4.5, "RPBE": -2.9, "optB86b-vdW": -3.5}}}, "the lowest form, in r²SCAN": {"form": "The guest is on a site of Ru, 0.12 Å from its centre. Empty site: Ru (4.9 Å from the guest).", "guest's nearest atoms' distances, Å": {"Si": [2.62, 2.62, 2.62, 2.69, 2.69, 2.69, 2.74, 2.92], "Ru": [2.85, 2.85, 2.85, 2.97, 2.97, 2.97]}, "guest's Bader charge, e": 0.24, "guest's Bader volume, Å³": 13.8, "guest's moment, μB": 0.0, "relaxation volume, Å³": 3.4, "atoms around the guest (x y z from it, Å)": "Si -1.46 -1.61 1.46; Si 1.61 1.46 1.46; Si -1.46 1.46 -1.60; Si 1.59 -1.59 1.46; Si -1.46 -1.60 -1.59; Si 1.59 1.46 -1.59; Si 1.58 -1.58 -1.58; Ru -2.85 -0.08 -0.08; Ru 0.08 2.85 -0.08; Ru 0.08 -0.08 2.85; Si -1.69 1.69 1.68; Ru 2.97 -0.07 -0.07; Ru 0.07 -2.97 -0.07; Ru 0.07 -0.07 -2.97"}, "the highest saddle, in r²SCAN": {"on a hop in which": "an atom of Ru moves 2.78 Å, an atom of Si moves 2.72 Å and the guest moves 2.19 Å", "guest's nearest atoms' distances, Å": {"Si": [2.6, 2.6, 2.73, 2.73, 2.74, 2.77, 2.82, 2.95], "Ru": [2.73, 2.75, 2.85, 3.08, 3.27, 3.28]}, "guest's Bader charge, e": 0.33, "guest's Bader volume, Å³": 14.3, "guest's moment, μB": 0.0, "relaxation volume, Å³": 13.3, "atoms around the guest (x y z from it, Å)": "Si 1.87 -1.37 1.18; Si -1.19 -1.36 -1.87; Si -1.92 -0.25 1.92; Si 1.85 1.64 1.16; Ru -2.68 0.15 -0.50; Si -1.35 2.07 1.18; Ru 0.50 0.10 2.70; Si -1.18 1.65 -1.89; Si 1.75 -1.33 -1.77; Ru 0.38 -2.79 -0.40; Si 1.74 1.62 -1.75; Ru 0.31 3.04 -0.35; Ru 3.25 0.18 -0.31; Ru 0.30 0.17 -3.26"}, "path": {"about": "Energies here are r²SCAN's with the quicker settings, over form A, which is the lowest with the final ones. These hops can be repeated without end, and each round advances the guest by 2.06 Å along [1 1 0] on average.", "forms": {"A": {"energy, eV": 0.0, "form": "The guest is on a site of Ru, 0.12 Å from its centre. Empty site: Ru (4.9 Å from the guest)."}, "B": {"energy, eV": 0.69, "form": "The guest is on a site of Si, 0.32 Å from its centre. Empty or shared site: Ru (2.2 Å from the guest). An atom of Si (2.8 Å from the guest) stands on a site of Ru."}, "C": {"energy, eV": 0.03, "form": "The guest is on a site of Ru, 0.03 Å from its centre. Empty site: Ru (4.1 Å from the guest)."}}, "hops": [{"from": "A", "to": "B", "in which": "an atom of Ru moves 2.78 Å, an atom of Si moves 2.72 Å and the guest moves 2.19 Å", "top, eV": 3.53}, {"from": "B", "to": "C", "in which": "an atom of Si moves 2.4 Å and the guest moves 2.18 Å", "top, eV": null, "note": "Its top wasn't converged in DFT, but was judged to lie below the highest."}, {"from": "C", "to": "B", "in which": "an atom of Si moves 2.4 Å and the guest moves 2.18 Å", "top, eV": null, "note": "Its top wasn't converged in DFT, but was judged to lie below the highest."}, {"from": "B", "to": "B", "in which": "an atom of Si moves 2.61 Å and an atom of Si moves 2.61 Å", "top, eV": null, "note": "Its top wasn't converged in DFT, but was judged to lie below the highest."}, {"from": "B", "to": "A", "in which": "an atom of Ru moves 2.78 Å, an atom of Si moves 2.72 Å and the guest moves 2.19 Å", "top, eV": 3.53}]}, "notes_on_the_results": {"doubts": ["In r²SCAN the guest and a vacancy on the Ru sites still attract by 0.37 eV when 5.05 Å apart. If that comes from the cell's size, that site's solution, binding and activation energies are off by up to as much."]}, "run_times": ["r²SCAN relaxation of the perfect supercell, in our DFT code (108 atoms): 90 s on 16 vCPUs (Intel Xeon).", "r²SCAN single points at the full cutoff, on the fine mesh with a search for lower electronic states, and on the coarse mesh, in our DFT code, 8 runs (107 to 108 atoms): 38 to 62 s each on one H100.", "single points in PBEsol, RPBE, optB86b-vdW, in our DFT code, 4 runs (107 to 108 atoms): 10 to 50 s each on one H100.", "relaxations of a reference crystal or molecule in each functional, in our DFT code, 8 runs (2 to 8 atoms): 6 to 22 s each on 8 vCPUs (AMD EPYC, Intel Xeon 6975P-C, Intel Xeon Platinum 8488C).", "a search for forms and paths with the learned potential PET-OMat-S 1.0, which only proposes structures (107 atoms): 1,674 s on 8 vCPUs (AMD EPYC).", "a stretch of the search for the lowest path, which is many r²SCAN relaxations and elastic bands, in our DFT code (107 atoms): 203 s on one H100.", "a search for single sites' forms with the learned potential PET-OMat-S 1.0, which only proposes structures, 2 runs (107 to 108 atoms): 64 to 286 s each on 4 vCPUs (AMD EPYC, Intel Xeon).", "r²SCAN relaxations of one site, in our DFT code, 2 runs (107 to 108 atoms): 37 to 62 s each on 8 vCPUs (AMD EPYC, AMD EPYC 9755)."]}